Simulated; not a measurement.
{"series": "on β-Si₃N₄(0001) with 6.0 NH₂ and 6.0 NH per nm²: first MCl₃ binds at N–H and loses Cl as HCl; and in this step NH₃ replaces the grafted group's Cl with NH₂, releasing HCl", "what_changes": "the central atom M", "about": "These values are gathered from the members' own records, and the series may have further members that aren't given here. A pair of members is compared in the methods that have both. The methods disagree on it if two put it in opposite orders, each by more than any stated margin, and it's otherwise too close to tell if one is within that margin. Signs are counted likewise. A percentage is null where the mean size is within the margin. Agreement between methods doesn't show that they're right.", "quantities": [{"quantity": "the barrier from the lowest earlier minimum on the surface to the saddle, in eV", "methods_and_checks": [{"for": ["Al"], "about": "Plane-wave PAW DFT on slabs in the DFT code, with no zero-point terms. A learned potential proposed the structures, r²SCAN+rVV10 converged them, and any other method is a single point on those. This sort of step missed our check against measurements. Against 4 measured apparent activation energies, of silanes with silica's OH and of water with Al–CH₃, with zero-point terms added, r²SCAN+rVV10 was off by 0.27 eV on average (31% of their mean size), and too low in 2. On the same structures the error was 0.26 eV (30%) in HSE06-D3(BJ), 0.28 eV (33%) in rev-vdW-DF2, 0.48 eV (56%) in RPBE. Of 5 differences over 0.3 eV between those cases, r²SCAN+rVV10 had the right sign in 3, and was off by 0.45 eV (55%) on average. One reference was measured in supercritical CO₂, and one is our slope through two measured rates. No barrier of a metal precursor, or on a nitride, was checked. As a rough test of energies, one molecule's ligand exchanges in r²SCAN+rVV10 released this share of a whole cycle's measured heat, which includes the film's condensation: 72% for Al₂O₃. RPBE has no dispersion term, so can put a state that dispersion binds, as it does a large adsorbed molecule, far too high. The methods' agreement is therefore also counted without it."}, {"for": ["B"], "about": "Plane-wave PAW DFT on slabs in the DFT code, with no zero-point terms. A learned potential proposed the structures, r²SCAN+rVV10 converged them, and any other method is a single point on those. This sort of step missed our check against measurements. Against 4 measured apparent activation energies, of silanes with silica's OH and of water with Al–CH₃, with zero-point terms added, r²SCAN+rVV10 was off by 0.27 eV on average (31% of their mean size), and too low in 2. On the same structures the error was 0.26 eV (30%) in HSE06-D3(BJ), 0.28 eV (33%) in rev-vdW-DF2, 0.48 eV (56%) in RPBE. Of 5 differences over 0.3 eV between those cases, r²SCAN+rVV10 had the right sign in 3, and was off by 0.45 eV (55%) on average. One reference was measured in supercritical CO₂, and one is our slope through two measured rates. No barrier of a metal precursor, or on a nitride, was checked. As a rough test of energies, one molecule's ligand exchanges in r²SCAN+rVV10 released this share of a whole cycle's measured heat, which includes the film's condensation: 72% for Al₂O₃. RPBE has no dispersion term, so can put a state that dispersion binds, as it does a large adsorbed molecule, far too high. The methods' agreement is therefore also counted without it. A value “on a cluster” is a hybrid's on the slab, corrected to the named method on a cluster that is cut from it, and so isn't independent of that hybrid's."}], "members": [{"member": "Al", "note": "Its own record lists a doubt. Its barrier is out of a deeper well, in which a bond has already changed.", "r²SCAN+rVV10": 0.81, "HSE06-D3(BJ)": 0.81, "rev-vdW-DF2": 0.8, "RPBE": 0.99, "ωB97M-V": 0.8}, {"member": "B", "r²SCAN+rVV10": 0.36, "CCSD(T) on a cluster": 0.48, "HSE06-D3(BJ)": 0.39, "rev-vdW-DF2": 0.33, "RPBE": 0.34, "ωB97M-V": 0.43}], "agreement": {"margin": 0.03, "all methods but RPBE and CCSD(T) on a cluster": {"on_each_member's_sign": {"agree": 2, "disagree": 0}, "on_each_pair's_order": {"agree": 1, "disagree": 0}}, "all methods": {"on_each_member's_sign": {"agree": 2, "disagree": 0}, "on_each_pair's_order": {"agree": 1, "disagree": 0}}, "HSE06-D3(BJ) against r²SCAN+rVV10": {"on_each_member's_sign": {"agree": 2, "disagree": 0}, "on_each_pair's_order": {"agree": 1, "disagree": 0}, "mean_difference": 0.015, "mean_absolute_difference_as_percent_of_the_mean_size": 2.6, "mean_absolute_difference_in_changes_between_members_as_percent_of_their_mean_size": 6.7}, "rev-vdW-DF2 against r²SCAN+rVV10": {"on_each_member's_sign": {"agree": 2, "disagree": 0}, "on_each_pair's_order": {"agree": 1, "disagree": 0}, "mean_difference": -0.02, "mean_absolute_difference_as_percent_of_the_mean_size": 3.4, "mean_absolute_difference_in_changes_between_members_as_percent_of_their_mean_size": 4.4}, "ωB97M-V against r²SCAN+rVV10": {"on_each_member's_sign": {"agree": 2, "disagree": 0}, "on_each_pair's_order": {"agree": 1, "disagree": 0}, "mean_difference": 0.03, "mean_absolute_difference_as_percent_of_the_mean_size": 6.8, "mean_absolute_difference_in_changes_between_members_as_percent_of_their_mean_size": 17.8}, "RPBE against r²SCAN+rVV10": {"on_each_member's_sign": {"agree": 2, "disagree": 0}, "on_each_pair's_order": {"agree": 1, "disagree": 0}, "mean_difference": 0.08, "mean_absolute_difference_as_percent_of_the_mean_size": 17.1, "mean_absolute_difference_in_changes_between_members_as_percent_of_their_mean_size": 44.4}}}, {"quantity": "the largest rise on the whole way from the reactants to the products, any desorption included, in eV", "methods_and_checks": [{"for": ["Al"], "about": "Plane-wave PAW DFT on slabs in the DFT code, with no zero-point terms. A learned potential proposed the structures, r²SCAN+rVV10 converged them, and any other method is a single point on those. This sort of step missed our check against measurements. Against 4 measured apparent activation energies, of silanes with silica's OH and of water with Al–CH₃, with zero-point terms added, r²SCAN+rVV10 was off by 0.27 eV on average (31% of their mean size), and too low in 2. On the same structures the error was 0.26 eV (30%) in HSE06-D3(BJ), 0.28 eV (33%) in rev-vdW-DF2, 0.48 eV (56%) in RPBE. Of 5 differences over 0.3 eV between those cases, r²SCAN+rVV10 had the right sign in 3, and was off by 0.45 eV (55%) on average. One reference was measured in supercritical CO₂, and one is our slope through two measured rates. No barrier of a metal precursor, or on a nitride, was checked. As a rough test of energies, one molecule's ligand exchanges in r²SCAN+rVV10 released this share of a whole cycle's measured heat, which includes the film's condensation: 72% for Al₂O₃. RPBE has no dispersion term, so can put a state that dispersion binds, as it does a large adsorbed molecule, far too high. The methods' agreement is therefore also counted without it."}, {"for": ["B"], "about": "Plane-wave PAW DFT on slabs in the DFT code, with no zero-point terms. A learned potential proposed the structures, r²SCAN+rVV10 converged them, and any other method is a single point on those. This sort of step missed our check against measurements. Against 4 measured apparent activation energies, of silanes with silica's OH and of water with Al–CH₃, with zero-point terms added, r²SCAN+rVV10 was off by 0.27 eV on average (31% of their mean size), and too low in 2. On the same structures the error was 0.26 eV (30%) in HSE06-D3(BJ), 0.28 eV (33%) in rev-vdW-DF2, 0.48 eV (56%) in RPBE. Of 5 differences over 0.3 eV between those cases, r²SCAN+rVV10 had the right sign in 3, and was off by 0.45 eV (55%) on average. One reference was measured in supercritical CO₂, and one is our slope through two measured rates. No barrier of a metal precursor, or on a nitride, was checked. As a rough test of energies, one molecule's ligand exchanges in r²SCAN+rVV10 released this share of a whole cycle's measured heat, which includes the film's condensation: 72% for Al₂O₃. RPBE has no dispersion term, so can put a state that dispersion binds, as it does a large adsorbed molecule, far too high. The methods' agreement is therefore also counted without it. A value “on a cluster” is a hybrid's on the slab, corrected to the named method on a cluster that is cut from it, and so isn't independent of that hybrid's."}], "members": [{"member": "Al", "note": "Its own record lists a doubt. Its barrier is out of a deeper well, in which a bond has already changed.", "r²SCAN+rVV10": 1.8, "HSE06-D3(BJ)": 1.8, "rev-vdW-DF2": 1.68, "RPBE": 1.37, "ωB97M-V": 1.72}, {"member": "B", "r²SCAN+rVV10": 1.18, "CCSD(T) on a cluster": 0.99, "HSE06-D3(BJ)": 1.22, "rev-vdW-DF2": 1.09, "RPBE": 0.54, "ωB97M-V": 1.06}], "agreement": {"margin": 0.03, "all methods but RPBE and CCSD(T) on a cluster": {"on_each_member's_sign": {"agree": 2, "disagree": 0}, "on_each_pair's_order": {"agree": 1, "disagree": 0}}, "all methods": {"on_each_member's_sign": {"agree": 2, "disagree": 0}, "on_each_pair's_order": {"agree": 1, "disagree": 0}}, "HSE06-D3(BJ) against r²SCAN+rVV10": {"on_each_member's_sign": {"agree": 2, "disagree": 0}, "on_each_pair's_order": {"agree": 1, "disagree": 0}, "mean_difference": 0.02, "mean_absolute_difference_as_percent_of_the_mean_size": 1.3, "mean_absolute_difference_in_changes_between_members_as_percent_of_their_mean_size": 6.5}, "rev-vdW-DF2 against r²SCAN+rVV10": {"on_each_member's_sign": {"agree": 2, "disagree": 0}, "on_each_pair's_order": {"agree": 1, "disagree": 0}, "mean_difference": -0.105, "mean_absolute_difference_as_percent_of_the_mean_size": 7.0, "mean_absolute_difference_in_changes_between_members_as_percent_of_their_mean_size": 4.8}, "ωB97M-V against r²SCAN+rVV10": {"on_each_member's_sign": {"agree": 2, "disagree": 0}, "on_each_pair's_order": {"agree": 1, "disagree": 0}, "mean_difference": -0.1, "mean_absolute_difference_as_percent_of_the_mean_size": 6.7, "mean_absolute_difference_in_changes_between_members_as_percent_of_their_mean_size": 6.5}, "RPBE against r²SCAN+rVV10": {"on_each_member's_sign": {"agree": 2, "disagree": 0}, "on_each_pair's_order": {"agree": 1, "disagree": 0}, "mean_difference": -0.535, "mean_absolute_difference_as_percent_of_the_mean_size": 35.9, "mean_absolute_difference_in_changes_between_members_as_percent_of_their_mean_size": 33.9}}}, {"quantity": "the saddle's energy from the gas, in eV", "methods_and_checks": [{"for": ["Al"], "about": "Plane-wave PAW DFT on slabs in the DFT code, with no zero-point terms. A learned potential proposed the structures, r²SCAN+rVV10 converged them, and any other method is a single point on those. This sort of step missed our check against measurements. Against 4 measured apparent activation energies, of silanes with silica's OH and of water with Al–CH₃, with zero-point terms added, r²SCAN+rVV10 was off by 0.27 eV on average (31% of their mean size), and too low in 2. On the same structures the error was 0.26 eV (30%) in HSE06-D3(BJ), 0.28 eV (33%) in rev-vdW-DF2, 0.48 eV (56%) in RPBE. Of 5 differences over 0.3 eV between those cases, r²SCAN+rVV10 had the right sign in 3, and was off by 0.45 eV (55%) on average. One reference was measured in supercritical CO₂, and one is our slope through two measured rates. No barrier of a metal precursor, or on a nitride, was checked. As a rough test of energies, one molecule's ligand exchanges in r²SCAN+rVV10 released this share of a whole cycle's measured heat, which includes the film's condensation: 72% for Al₂O₃. RPBE has no dispersion term, so can put a state that dispersion binds, as it does a large adsorbed molecule, far too high. The methods' agreement is therefore also counted without it."}, {"for": ["B"], "about": "Plane-wave PAW DFT on slabs in the DFT code, with no zero-point terms. A learned potential proposed the structures, r²SCAN+rVV10 converged them, and any other method is a single point on those. This sort of step missed our check against measurements. Against 4 measured apparent activation energies, of silanes with silica's OH and of water with Al–CH₃, with zero-point terms added, r²SCAN+rVV10 was off by 0.27 eV on average (31% of their mean size), and too low in 2. On the same structures the error was 0.26 eV (30%) in HSE06-D3(BJ), 0.28 eV (33%) in rev-vdW-DF2, 0.48 eV (56%) in RPBE. Of 5 differences over 0.3 eV between those cases, r²SCAN+rVV10 had the right sign in 3, and was off by 0.45 eV (55%) on average. One reference was measured in supercritical CO₂, and one is our slope through two measured rates. No barrier of a metal precursor, or on a nitride, was checked. As a rough test of energies, one molecule's ligand exchanges in r²SCAN+rVV10 released this share of a whole cycle's measured heat, which includes the film's condensation: 72% for Al₂O₃. RPBE has no dispersion term, so can put a state that dispersion binds, as it does a large adsorbed molecule, far too high. The methods' agreement is therefore also counted without it. A value “on a cluster” is a hybrid's on the slab, corrected to the named method on a cluster that is cut from it, and so isn't independent of that hybrid's."}], "members": [{"member": "Al", "note": "Its own record lists a doubt. Its barrier is out of a deeper well, in which a bond has already changed.", "r²SCAN+rVV10": 0.33, "HSE06-D3(BJ)": 0.35, "rev-vdW-DF2": 0.39, "RPBE": 0.83, "ωB97M-V": 0.35}, {"member": "B", "r²SCAN+rVV10": -0.56, "CCSD(T) on a cluster": -0.4, "HSE06-D3(BJ)": -0.51, "rev-vdW-DF2": -0.48, "RPBE": 0.04, "ωB97M-V": -0.47}], "agreement": {"margin": 0.03, "all methods but RPBE and CCSD(T) on a cluster": {"on_each_member's_sign": {"agree": 2, "disagree": 0}, "on_each_pair's_order": {"agree": 1, "disagree": 0}}, "all methods": {"on_each_member's_sign": {"agree": 1, "disagree": 1}, "on_each_pair's_order": {"agree": 1, "disagree": 0}}, "HSE06-D3(BJ) against r²SCAN+rVV10": {"on_each_member's_sign": {"agree": 2, "disagree": 0}, "on_each_pair's_order": {"agree": 1, "disagree": 0}, "mean_difference": 0.035, "mean_absolute_difference_as_percent_of_the_mean_size": 7.9, "mean_absolute_difference_in_changes_between_members_as_percent_of_their_mean_size": 3.4}, "rev-vdW-DF2 against r²SCAN+rVV10": {"on_each_member's_sign": {"agree": 2, "disagree": 0}, "on_each_pair's_order": {"agree": 1, "disagree": 0}, "mean_difference": 0.07, "mean_absolute_difference_as_percent_of_the_mean_size": 15.7, "mean_absolute_difference_in_changes_between_members_as_percent_of_their_mean_size": 2.2}, "ωB97M-V against r²SCAN+rVV10": {"on_each_member's_sign": {"agree": 2, "disagree": 0}, "on_each_pair's_order": {"agree": 1, "disagree": 0}, "mean_difference": 0.055, "mean_absolute_difference_as_percent_of_the_mean_size": 12.4, "mean_absolute_difference_in_changes_between_members_as_percent_of_their_mean_size": 7.9}, "RPBE against r²SCAN+rVV10": {"on_each_member's_sign": {"agree": 1, "disagree": 1}, "on_each_pair's_order": {"agree": 1, "disagree": 0}, "mean_difference": 0.55, "mean_absolute_difference_as_percent_of_the_mean_size": 123.6, "mean_absolute_difference_in_changes_between_members_as_percent_of_their_mean_size": 11.2}}}, {"quantity": "the adsorption energy, in eV", "methods_and_checks": [{"for": ["Al"], "about": "Plane-wave PAW DFT on slabs in the DFT code, with no zero-point terms. A learned potential proposed the structures, r²SCAN+rVV10 converged them, and any other method is a single point on those. This sort of step missed our check against measurements. Against 4 measured apparent activation energies, of silanes with silica's OH and of water with Al–CH₃, with zero-point terms added, r²SCAN+rVV10 was off by 0.27 eV on average (31% of their mean size), and too low in 2. On the same structures the error was 0.26 eV (30%) in HSE06-D3(BJ), 0.28 eV (33%) in rev-vdW-DF2, 0.48 eV (56%) in RPBE. Of 5 differences over 0.3 eV between those cases, r²SCAN+rVV10 had the right sign in 3, and was off by 0.45 eV (55%) on average. One reference was measured in supercritical CO₂, and one is our slope through two measured rates. No barrier of a metal precursor, or on a nitride, was checked. As a rough test of energies, one molecule's ligand exchanges in r²SCAN+rVV10 released this share of a whole cycle's measured heat, which includes the film's condensation: 72% for Al₂O₃. RPBE has no dispersion term, so can put a state that dispersion binds, as it does a large adsorbed molecule, far too high. The methods' agreement is therefore also counted without it."}, {"for": ["B"], "about": "Plane-wave PAW DFT on slabs in the DFT code, with no zero-point terms. A learned potential proposed the structures, r²SCAN+rVV10 converged them, and any other method is a single point on those. This sort of step missed our check against measurements. Against 4 measured apparent activation energies, of silanes with silica's OH and of water with Al–CH₃, with zero-point terms added, r²SCAN+rVV10 was off by 0.27 eV on average (31% of their mean size), and too low in 2. On the same structures the error was 0.26 eV (30%) in HSE06-D3(BJ), 0.28 eV (33%) in rev-vdW-DF2, 0.48 eV (56%) in RPBE. Of 5 differences over 0.3 eV between those cases, r²SCAN+rVV10 had the right sign in 3, and was off by 0.45 eV (55%) on average. One reference was measured in supercritical CO₂, and one is our slope through two measured rates. No barrier of a metal precursor, or on a nitride, was checked. As a rough test of energies, one molecule's ligand exchanges in r²SCAN+rVV10 released this share of a whole cycle's measured heat, which includes the film's condensation: 72% for Al₂O₃. RPBE has no dispersion term, so can put a state that dispersion binds, as it does a large adsorbed molecule, far too high. The methods' agreement is therefore also counted without it. A value “on a cluster” is a hybrid's on the slab, corrected to the named method on a cluster that is cut from it, and so isn't independent of that hybrid's."}], "members": [{"member": "Al", "note": "Its own record lists a doubt. Its barrier is out of a deeper well, in which a bond has already changed.", "r²SCAN+rVV10": -0.44, "HSE06-D3(BJ)": -0.43, "rev-vdW-DF2": -0.41, "RPBE": -0.16, "ωB97M-V": -0.43}, {"member": "B", "r²SCAN+rVV10": -0.92, "CCSD(T) on a cluster": -0.88, "HSE06-D3(BJ)": -0.91, "rev-vdW-DF2": -0.81, "RPBE": -0.3, "ωB97M-V": -0.89}], "agreement": {"margin": 0.03, "all methods but RPBE and CCSD(T) on a cluster": {"on_each_member's_sign": {"agree": 2, "disagree": 0}, "on_each_pair's_order": {"agree": 1, "disagree": 0}}, "all methods": {"on_each_member's_sign": {"agree": 2, "disagree": 0}, "on_each_pair's_order": {"agree": 1, "disagree": 0}}, "HSE06-D3(BJ) against r²SCAN+rVV10": {"on_each_member's_sign": {"agree": 2, "disagree": 0}, "on_each_pair's_order": {"agree": 1, "disagree": 0}, "mean_difference": 0.01, "mean_absolute_difference_as_percent_of_the_mean_size": 1.5, "mean_absolute_difference_in_changes_between_members_as_percent_of_their_mean_size": 0.0}, "rev-vdW-DF2 against r²SCAN+rVV10": {"on_each_member's_sign": {"agree": 2, "disagree": 0}, "on_each_pair's_order": {"agree": 1, "disagree": 0}, "mean_difference": 0.07, "mean_absolute_difference_as_percent_of_the_mean_size": 10.3, "mean_absolute_difference_in_changes_between_members_as_percent_of_their_mean_size": 16.7}, "ωB97M-V against r²SCAN+rVV10": {"on_each_member's_sign": {"agree": 2, "disagree": 0}, "on_each_pair's_order": {"agree": 1, "disagree": 0}, "mean_difference": 0.02, "mean_absolute_difference_as_percent_of_the_mean_size": 2.9, "mean_absolute_difference_in_changes_between_members_as_percent_of_their_mean_size": 4.2}, "RPBE against r²SCAN+rVV10": {"on_each_member's_sign": {"agree": 2, "disagree": 0}, "on_each_pair's_order": {"agree": 1, "disagree": 0}, "mean_difference": 0.45, "mean_absolute_difference_as_percent_of_the_mean_size": 66.2, "mean_absolute_difference_in_changes_between_members_as_percent_of_their_mean_size": 70.8}}}, {"quantity": "the reaction energy, in eV", "methods_and_checks": [{"for": ["Al"], "about": "Plane-wave PAW DFT on slabs in the DFT code, with no zero-point terms. A learned potential proposed the structures, r²SCAN+rVV10 converged them, and any other method is a single point on those. This sort of step missed our check against measurements. Against 4 measured apparent activation energies, of silanes with silica's OH and of water with Al–CH₃, with zero-point terms added, r²SCAN+rVV10 was off by 0.27 eV on average (31% of their mean size), and too low in 2. On the same structures the error was 0.26 eV (30%) in HSE06-D3(BJ), 0.28 eV (33%) in rev-vdW-DF2, 0.48 eV (56%) in RPBE. Of 5 differences over 0.3 eV between those cases, r²SCAN+rVV10 had the right sign in 3, and was off by 0.45 eV (55%) on average. One reference was measured in supercritical CO₂, and one is our slope through two measured rates. No barrier of a metal precursor, or on a nitride, was checked. As a rough test of energies, one molecule's ligand exchanges in r²SCAN+rVV10 released this share of a whole cycle's measured heat, which includes the film's condensation: 72% for Al₂O₃. RPBE has no dispersion term, so can put a state that dispersion binds, as it does a large adsorbed molecule, far too high. The methods' agreement is therefore also counted without it."}, {"for": ["B"], "about": "Plane-wave PAW DFT on slabs in the DFT code, with no zero-point terms. A learned potential proposed the structures, r²SCAN+rVV10 converged them, and any other method is a single point on those. This sort of step missed our check against measurements. Against 4 measured apparent activation energies, of silanes with silica's OH and of water with Al–CH₃, with zero-point terms added, r²SCAN+rVV10 was off by 0.27 eV on average (31% of their mean size), and too low in 2. On the same structures the error was 0.26 eV (30%) in HSE06-D3(BJ), 0.28 eV (33%) in rev-vdW-DF2, 0.48 eV (56%) in RPBE. Of 5 differences over 0.3 eV between those cases, r²SCAN+rVV10 had the right sign in 3, and was off by 0.45 eV (55%) on average. One reference was measured in supercritical CO₂, and one is our slope through two measured rates. No barrier of a metal precursor, or on a nitride, was checked. As a rough test of energies, one molecule's ligand exchanges in r²SCAN+rVV10 released this share of a whole cycle's measured heat, which includes the film's condensation: 72% for Al₂O₃. RPBE has no dispersion term, so can put a state that dispersion binds, as it does a large adsorbed molecule, far too high. The methods' agreement is therefore also counted without it. A value “on a cluster” is a hybrid's on the slab, corrected to the named method on a cluster that is cut from it, and so isn't independent of that hybrid's."}], "members": [{"member": "Al", "note": "Its own record lists a doubt. Its barrier is out of a deeper well, in which a bond has already changed.", "r²SCAN+rVV10": 0.93, "HSE06-D3(BJ)": 0.97, "rev-vdW-DF2": 0.88, "RPBE": 0.9, "ωB97M-V": 0.94}, {"member": "B", "r²SCAN+rVV10": -0.06, "CCSD(T) on a cluster": -0.09, "HSE06-D3(BJ)": -0.03, "rev-vdW-DF2": -0.04, "RPBE": -0.03, "ωB97M-V": -0.1}], "agreement": {"margin": 0.03, "all methods but RPBE and CCSD(T) on a cluster": {"on_each_member's_sign": {"agree": 1, "disagree": 0, "too_close_to_tell": 1}, "on_each_pair's_order": {"agree": 1, "disagree": 0}}, "all methods": {"on_each_member's_sign": {"agree": 1, "disagree": 0, "too_close_to_tell": 1}, "on_each_pair's_order": {"agree": 1, "disagree": 0}}, "HSE06-D3(BJ) against r²SCAN+rVV10": {"on_each_member's_sign": {"agree": 1, "disagree": 0, "too_close_to_tell": 1}, "on_each_pair's_order": {"agree": 1, "disagree": 0}, "mean_difference": 0.035, "mean_absolute_difference_as_percent_of_the_mean_size": 7.1, "mean_absolute_difference_in_changes_between_members_as_percent_of_their_mean_size": 1.0}, "rev-vdW-DF2 against r²SCAN+rVV10": {"on_each_member's_sign": {"agree": 2, "disagree": 0}, "on_each_pair's_order": {"agree": 1, "disagree": 0}, "mean_difference": -0.015, "mean_absolute_difference_as_percent_of_the_mean_size": 7.1, "mean_absolute_difference_in_changes_between_members_as_percent_of_their_mean_size": 7.1}, "ωB97M-V against r²SCAN+rVV10": {"on_each_member's_sign": {"agree": 2, "disagree": 0}, "on_each_pair's_order": {"agree": 1, "disagree": 0}, "mean_difference": -0.015, "mean_absolute_difference_as_percent_of_the_mean_size": 5.1, "mean_absolute_difference_in_changes_between_members_as_percent_of_their_mean_size": 5.1}, "RPBE against r²SCAN+rVV10": {"on_each_member's_sign": {"agree": 1, "disagree": 0, "too_close_to_tell": 1}, "on_each_pair's_order": {"agree": 1, "disagree": 0}, "mean_difference": 0.0, "mean_absolute_difference_as_percent_of_the_mean_size": 6.1, "mean_absolute_difference_in_changes_between_members_as_percent_of_their_mean_size": 6.1}}}]}